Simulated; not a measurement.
{"formula": "Mg4HfAu5", "space_group": "P4/mmm", "property": "magnetic moments under pressure", "method": {"name": "r²SCAN, from cells of slightly less and more volume with the shape and atoms relaxed, at 0 K", "program": "dft", "known_error": "In our tests of r²SCAN on three strongly magnetic metals, the net moment's fall with pressure was within 12% of the measured one in two of them, but three times too small in YFe₂, and in 29 crystals whose d ln m/d ln V was 1 or more, another meta-GGA found no magnetic order in half, and typically differed by a factor of two in the rest."}, "notes": ["The values leave out spin–orbit coupling.", "The remaining notes are on the crystal's structure and ground state.", "r²SCAN can give a metal moments that are too large, or that the real one lacks, and can choose the wrong order."], "caution": "The crystal's structure or ground state is in some doubt; see the notes after the results.", "values": {"log_moment_slope_with_log_volume": -0.92, "hydrostatic_bulk_modulus_GPa": 98.8}, "structure": {"cell": {"a": 3.237, "c": 17.048}, "sites": [["Mg", "2g", 0, 0, 0.2075], ["Mg", "2g", 0, 0, 0.4027], ["Hf", "1a", 0, 0, 0], ["Au", "1d", 0.5, 0.5, 0.5], ["Au", "2h", 0.5, 0.5, 0.1065], ["Au", "2h", 0.5, 0.5, 0.3053]], "relaxed_in": "r²SCAN", "starting_structure": "a calculated one from the Alexandria database"}, "ground_state": {"method": "r²SCAN", "program": "dft", "energy_above_hull_meV_per_atom": 19, "magnetic_order": "ferromagnetic", "kind_of_order_is_decided_in_this_method": false}, "notes_on_the_results": {"notes": ["With 2% less and more volume (steps of 0.02 in ln V), and the shape and atoms relaxed, in the same magnetic order, the pressure changes by +2.08 and −1.87 GPa, which is a bulk modulus of 98.8 GPa. Each 1% of volume changes a by 0.35% and c by 0.30%.", "The integral of the spin density's size, which is 0.06 μB per atom, changes by +1.58% when squeezed and by −2.11% when stretched, so d ln m/d ln V is −0.92. The net moment changes by +0.004 and −0.005 μB per formula unit.", "The remaining notes are on the crystal's structure and ground state.", "The magnetic order is undecided, since the lowest states are too close to rank with confidence."]}, "run_times": {"this_property": ["r²SCAN relaxation in a fixed cell, 7 runs (10 atoms, 484 k-points, spin-polarised): from 11 s (2 steps) to 62 s (3 steps) on 16 vCPUs, summing to 4.4 min."]}}